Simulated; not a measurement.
{"formula": "C11H15BO3", "space_group": "P-1", "property": "relaxed structure and formation energy", "method": {"name": "r²SCAN+rVV10", "program": "dft", "known_error": "On molecular and organic crystals with hydrogen in our tests, none with a Hubbard U, it put 14 formation energies 0.1 eV per atom below their measured enthalpies, and made volumes 5% too small, on average. Its competing phases and elements may have used any of our builds. Put on one zero, their energies agreed within 0.13 meV per atom in nine of ten, but about one magnetic run in fifty ended in another state."}, "notes": ["The hull is built from a list of measured and predicted phases of these elements, in the same method. Most of those were relaxed by a learned potential and then loosely by DFT, which in a few left the potential's cell as it was.", "The formation energy leaves out zero-point energy, which matters with so much hydrogen.", "The cohesive energy is relative to free atoms, and not to free molecules.", "An organic compound can lie far above the hull and still keep, since its bonds change only over high barriers.", "The groups are judged by their atoms' distances, and leave out bonds to metals.", "A label such as C1 counts that element's sites, in the structure's order.", "The formation energy is relative to graphite, H₂ molecules, α-rhombohedral B and O₂ molecules.", "Our list of phases has no other structure of this formula, so none was compared.", "In a crystal of molecules, the gap in r²SCAN+rVV10 was typically 35 to 45% narrower than by G₀W₀ in our tests."], "structure": {"cell": {"a": 7.617, "b": 8.328, "c": 8.529, "alpha": 78.83, "beta": 69.42, "gamma": 79.79}, "sites": [["C", "2i", 0.0403, 0.3003, 0.1754], ["C", "2i", 0.078, 0.4515, 0.2249], ["C", "2i", 0.0785, 0.7409, 0.3356], ["C", "2i", 0.0912, 0.4467, 0.717], ["C", "2i", 0.095, 0.2991, 0.6597], ["C", "2i", 0.1719, 0.7055, 0.7362], ["C", "2i", 0.2479, 0.4935, 0.2215], ["C", "2i", 0.2474, 0.6399, 0.2778], ["C", "2i", 0.2533, 0.5241, 0.7225], ["C", "2i", 0.2567, 0.7985, 0.8227], ["C", "2i", 0.3074, 0.0981, 0.0959], ["H", "2i", 0.0737, 0.3119, 0.0376], ["H", "2i", 0.0809, 0.8553, 0.3776], ["H", "2i", 0.1873, 0.7693, 0.6079], ["H", "2i", 0.1775, 0.9208, 0.8378], ["H", "2i", 0.2091, 0.1154, 0.4064], ["H", "2i", 0.2711, 0.0765, -0.0108], ["H", "2i", 0.2504, 0.7337, 0.9487], ["H", "2i", 0.2939, 0.467, 0.8342], ["H", "2i", 0.3777, 0.6749, 0.2783], ["H", "2i", 0.3792, 0.4135, 0.1781], ["H", "2i", 0.3729, -0.0163, 0.1492], ["H", "2i", 0.38, 0.5095, 0.6125], ["H", "2i", 0.4077, 0.1898, 0.0505], ["H", "2i", 0.4034, 0.8158, 0.7491], ["H", "2i", 0.4694, 0.9128, 0.4032], ["B", "2i", 0.28, 0.1813, 0.5894], ["O", "2i", 0.142, 0.1496, 0.227], ["O", "2i", 0.2958, 0.0817, 0.4725], ["O", "2i", 0.4286, 0.1716, 0.6455]], "relaxed_in": "r²SCAN+rVV10", "before_relaxation": {"source": "a measured one from the Crystallography Open Database", "space_group": "P-1", "cell": {"a": 7.777, "b": 8.536, "c": 8.748, "alpha": 80.84, "beta": 72.12, "gamma": 78.97}, "sites": [["C", "2i", 0.0327, 0.3119, 0.1764], ["C", "2i", 0.0684, 0.4593, 0.2299], ["C", "2i", 0.068, 0.7433, 0.3397], ["C", "2i", 0.0964, 0.4413, 0.7113], ["C", "2i", 0.1005, 0.2964, 0.6546], ["C", "2i", 0.1697, 0.6945, 0.7373], ["C", "2i", 0.2323, 0.5016, 0.2256], ["C", "2i", 0.2323, 0.6446, 0.2809], ["C", "2i", 0.2525, 0.5176, 0.7187], ["C", "2i", 0.2597, 0.7837, 0.8202], ["C", "2i", 0.2834, 0.1023, 0.09], ["H", "2i", 0.056, 0.3231, 0.056], ["H", "2i", 0.069, 0.84, 0.38], ["H", "2i", 0.172, 0.754, 0.623], ["H", "2i", 0.2, 0.894, 0.828], ["H", "2i", 0.224, 0.121, 0.409], ["H", "2i", 0.231, 0.078, 0.012], ["H", "2i", 0.258, 0.727, 0.931], ["H", "2i", 0.293, 0.467, 0.817], ["H", "2i", 0.337, 0.68, 0.28], ["H", "2i", 0.346, 0.428, 0.183], ["H", "2i", 0.35, 0.006, 0.1303], ["H", "2i", 0.36, 0.507, 0.621], ["H", "2i", 0.365, 0.179, 0.04], ["H", "2i", 0.393, 0.785, 0.755], ["H", "2i", 0.484, 0.922, 0.387], ["B", "2i", 0.2816, 0.1795, 0.5863], ["O", "2i", 0.1433, 0.1664, 0.2188], ["O", "2i", 0.3004, 0.0874, 0.4656], ["O", "2i", 0.4215, 0.1628, 0.6515]]}}, "values": {"formation_energy_eV_per_atom": -0.359, "energy_above_hull_meV_per_atom": 150, "cohesive_energy_eV_per_atom": 4.85, "band_gap_eV": 3.65, "gap_is_direct": false, "least_direct_gap_eV": 3.75, "density_g_per_cm3": 1.39, "volume_Å3_per_atom": 8.22, "magnetic_order": "none", "covalent_groups_of_non_metals_per_formula_unit": {"C11H15BO3": 1}, "dimensions_of_bonding": 0, "is_polar": false, "nearest_neighbours_Å": {"H–O": 0.98, "C–H": 1.09, "B–O": 1.36, "C–C": 1.39, "C–O": 1.42}, "neighbours": {"C1": "1 H at 1.10 Å, 1 O at 1.43 Å and 2 C at 1.51 and 1.53 Å", "C2 and C4": "3 C at 1.39 to 1.51 Å", "C3, C7 and C8": "1 H at 1.09 Å and 2 C at 1.39 to 1.40 Å (C–C–C 119 to 122°)", "C5": "2 C at 1.40 Å (117° apart) and 1 B at 1.57 Å", "C6": "1 H at 1.10 Å and 3 C (1 at 1.51, 1 at 1.53 and 1 at 1.54 Å)", "C9": "2 H at 1.09 and 1.10 Å (106° apart) and 2 C at 1.51 and 1.54 Å (C–C–C 104°)", "C10": "3 H at 1.09 Å and 1 C at 1.51 Å", "C11": "3 H (2 at 1.09 and 1 at 1.10 Å) and 1 O at 1.42 Å", "H1, H2, H3, H4, H6, H7, H8, H9, H10, H11, H12, H13 and H14": "1 C at 1.09 to 1.10 Å", "H5": "1 O at 0.98 Å, facing 1 O at 1.74 Å (O–H···O 156°)", "H15": "1 O at 0.98 Å, facing 1 O at 1.79 Å (O–H···O 174°)", "B": "2 O at 1.36 and 1.38 Å (118° apart) and 1 C at 1.57 Å", "O1": "2 C at 1.42 and 1.43 Å (113° apart)", "O2 and O3": "1 H at 0.98 Å and 1 B at 1.36 to 1.38 Å"}, "lowest_mixture_of_other_formulas": [{"formula": "CH4", "space_group": "I-43m", "share_of_atoms": 0.5, "formation_energy_eV_per_atom": -0.258, "structure_is_from": "the Materials Project"}, {"formula": "C", "share_of_atoms": 0.267}, {"formula": "H3BO3", "space_group": "P3_2", "share_of_atoms": 0.233, "formation_energy_eV_per_atom": -1.633, "structure_is_from": "the Materials Project"}], "energy_above_that_mixture_meV_per_atom": 150}, "measured": ["Measured at an unlisted temperature: a = 7.777 Å, b = 8.536 Å, c = 8.748 Å, α = 80.84°, β = 72.12° and γ = 78.97° (Izmer et al., Organometallics, 2006; COD 4074843). The relaxed volume is 8.5% smaller. In the measured cell, the relaxed fractional coordinates put every atom but H within 0.21 Å of its measured place, and every H within 0.40 Å. A measured place of H is often rough, above all where it was found with X-rays, which hardly see H and put it too near the atom that it is bonded to."], "notes_on_the_results": {"notes": ["DFT reaches this structure both by itself and after a learned potential has taken the relaxation's first steps. No distortion of lower symmetry was looked for, except any that an order of spins or orbitals brings, so the crystal may be unstable against one.", "Its volume ends 9% smaller than in the measured structure from which it began. The calculation leaves out thermal and zero-point expansion.", "The strongest bonds, judged by their lengths, form separate C₁₁H₁₅BO₃ groups, and the shortest contact between those is H–O at 1.74 Å. Between atoms other than H it is O–O at 2.67 Å.", "No moments survive from a start with parallel spins.", "The band gap is indirect, from the zone-boundary point k = (0.5, 0.5, 0) to the zone-boundary point k = (0, 0.5, 0). The least direct gap lies at the zone-boundary point k = (0, 0.5, 0). Here k is in the reciprocal axes of the conventional cell."]}, "run_times": {"relaxation_and_ground_state": ["The learned potential PET-MAD, first guess at the structure, which DFT may not use (60 atoms): 33 s on 4 vCPUs (AMD EPYC).", "r²SCAN+rVV10 single point, 2 runs (60 atoms, 3×3×3 k-mesh, spin-polarised): 9 to 12 s each on 16 vCPUs (AMD EPYC).", "r²SCAN+rVV10 relaxation, 5 runs (60 atoms): from 10 s (3×3×3 k-mesh, 2 steps) to 31 s (3×3×3 k-mesh, 14 steps) on 16 vCPUs (AMD EPYC), summing to 96 s.", "r²SCAN+rVV10 single point with band energies, 2 runs (60 atoms, 3×3×3 k-mesh): 17 s (bands at 37 k-points) and 25 s (bands at 107 k-points) on 16 vCPUs (AMD EPYC).", "Together these used 45 vCPU-minutes."]}}